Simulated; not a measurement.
{"formula": "C24H30Fe4O14", "space_group": "P-1", "property": "band gap and magnetic moments under pressure", "method": {"name": "r²SCAN+rVV10, from cells of slightly less and more volume with the shape and atoms relaxed, at 0 K", "program": "dft", "known_error": "In our tests of r²SCAN on nine mostly stiff crystals without moments, the gap's dE/d ln V was on average 1.0 eV from the measured one and its dE/dP 7 meV per GPa, though a soft crystal's error per GPa can be many times that, and those tests say nothing of a magnet's slopes."}, "notes": ["The remaining notes are on the crystal's structure and ground state.", "Without a U, the gap in r²SCAN+rVV10 of a compound with moments on an open d shell can be several times too narrow.", "r²SCAN+rVV10 can choose the wrong magnetic order, or give one to a crystal that really has none."], "structure": {"cell": {"a": 4.968, "b": 11.872, "c": 12.373, "alpha": 61.89, "beta": 86.18, "gamma": 91.61}, "sites": [["Fe", "2i", 0.0217, 0.1393, 0.3913], ["Fe", "2i", 0.4324, 0.9876, 0.6252], ["H", "2i", 0.1035, 0.8037, 0.1882], ["H", "2i", 0.0983, 0.8034, 0.9859], ["H", "2i", 0.1215, 0.4212, 0.543], ["H", "2i", 0.1309, 0.4808, 0.9471], ["H", "2i", 0.2164, 0.1582, 0.9699], ["H", "2i", 0.2296, 0.0315, 0.8492], ["H", "2i", 0.2863, 0.491, 0.3282], ["H", "2i", 0.3062, 0.6575, 0.3973], ["H", "2i", 0.2896, 0.4183, 0.1659], ["H", "2i", 0.3386, 0.9208, 0.0768], ["H", "2i", 0.3222, 0.4339, 0.8527], ["H", "2i", 0.3299, 0.2753, 0.0755], ["H", "2i", 0.3441, 0.656, -0.006], ["H", "2i", 0.3834, 0.5498, 0.6291], ["H", "2i", 0.4211, 0.315, 0.7114], ["C", "2i", -0.0028, 0.8758, 1.0013], ["C", "2i", 0.0151, 0.0026, 0.8798], ["C", "2i", 0.1045, 0.0244, 0.215], ["C", "2i", 0.122, 0.8938, 0.1018], ["C", "2i", 0.2546, 0.2611, 0.5283], ["C", "2i", 0.3158, 0.3889, 0.5245], ["C", "2i", 0.337, 0.4662, 0.9217], ["C", "2i", 0.392, 0.7019, 0.7627], ["C", "2i", 0.4306, 0.4859, 0.3931], ["C", "2i", 0.4569, 0.3645, 0.0341], ["C", "2i", 0.4924, 0.6179, 0.3819], ["C", "2i", 0.4922, 0.4079, 0.1322], ["O", "2i", 0.0566, 0.9309, 0.7307], ["O", "2i", 0.0704, 0.2567, 0.4644], ["O", "2i", 0.1469, 0.6991, 0.7459], ["O", "2i", 0.2463, 0.9896, 0.487], ["O", "2i", 0.3473, 0.0106, 0.2327], ["O", "2i", 0.3933, 0.1696, 0.5916], ["O", "2i", 0.4459, 0.1993, 0.3019]], "relaxed_in": "r²SCAN+rVV10", "starting_structure": "a measured one from the Crystallography Open Database"}, "values": {"gap_slope_with_pressure_meV_per_GPa": null, "gap_slope_with_log_volume_eV": null, "least_direct_gap_slope_with_log_volume_eV": null, "log_moment_slope_with_log_volume": null, "hydrostatic_bulk_modulus_GPa": null}, "ground_state": {"method": "r²SCAN+rVV10", "program": "dft", "energy_above_hull_meV_per_atom": 104, "band_gap_eV": 0.81, "magnetic_order": "antiferromagnetic"}, "notes_on_the_results": {"notes": ["Under pressure the structure rearranges, with atoms moving by up to 0.14 Å, so the numbers that follow may be far off, and don't count as results. With 2% less and more volume (steps of 0.02 in ln V), and the shape and atoms relaxed, in the same magnetic order, the pressure changes by +0.52 and −0.48 GPa, which is a bulk modulus of 25.0 GPa. Each 1% of volume changes a by 0.28%, b by 0.52% and c by 0.34%, and the angles too. The r²SCAN+rVV10 gap changes by +7 meV when squeezed and by −10 meV when stretched, so dE/d ln V is −0.44 eV and dE/dP is 17.4 meV per GPa. The gap stays direct, so the least direct gap has nearly the same slope. The integral of the spin density's size, which is 0.24 μB per atom, changes by −0.10% when squeezed and by +0.10% when stretched, so d ln m/d ln V is 0.05."]}, "run_times": {"this_property": ["r²SCAN+rVV10 relaxation in a fixed cell, 11 runs (72 atoms, 72 k-points, spin-polarised): from 3.3 min (3 steps) to 9.9 min (7 steps) on 16 vCPUs (AMD EPYC), summing to 80 min.", "r²SCAN+rVV10 single point with band energies, 3 runs (72 atoms, 72 k-points, spin-polarised): from 2.4 min (bands at 47 k-points) to 2.5 min (bands at 50 k-points) on 16 vCPUs (AMD EPYC), summing to 7.2 min.", "Together these used 23 vCPU-hours."]}}